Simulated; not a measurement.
{"formula": "SrCaIn4O8", "space_group": "R3m", "property": "refractive index and optical absorption", "method": {"name": "r²SCAN by independent particles, moved to HSE06's gap, without excitons, local fields, phonons or spin–orbit coupling", "program": "dft", "known_error": "In our tests on 54 crystals with direct gaps over 1.2 eV, it missed the refractive index measured below the gap by 3% on average, while Abbe numbers were about a quarter too high, and absorption near the edge was often only half the measured."}, "notes": ["The onsets share the error of HSE06's gap. In our tests on 31 oxides and halides of Zn, Cd, Ga, In, Ge, Sn or Sb, HSE06's gap was nearly always narrower than the measured one, by 0.55 eV on average.", "The remaining notes are on the crystal's structure and ground state.", "The gap of an oxide of Zn, Cd, In or tetravalent Sn in r²SCAN is often half the real one."], "values": {"refractive_index_at_long_wavelengths": 1.96, "electronic_permittivity": 3.85, "refractive_index_at_589_nm": 2.05, "refractive_index_at_589_nm_by_polarisation": {"across c": 2.05, "along c": 2.04}, "birefringence_at_long_wavelengths": 0.011, "birefringence_at_589_nm": 0.007, "abbe_number": null, "onset_of_direct_absorption_at_1_per_μm_eV": 2.61, "onset_above_band_gap_eV": 0.38, "onset_of_direct_absorption_at_10_per_μm_eV": 3.7, "direct_absorption_at_589_nm_per_μm": 0, "efficiency_of_an_ideal_solar_cell_0.5_μm_thick_by_direct_absorption_percent": 9.6}, "structure": {"cell": {"a": 6.607, "c": 16.298}, "sites": [["Sr", "3a", 0, 0, 0], ["Ca", "3a", 0, 0, 0.3765], ["In", "3a", 0, 0, 0.7591], ["In", "9b", 0.1633, 0.8367, 0.2121], ["O", "3a", 0, 0, 0.1429], ["O", "3a", 0, 0, 0.6235], ["O", "9b", 0.1592, 0.8408, 0.4697], ["O", "9b", 0.1865, 0.8135, 0.9494]], "relaxed_in": "r²SCAN", "starting_structure": "a calculated one from the Alexandria database"}, "ground_state": {"method": "r²SCAN", "program": "dft", "energy_above_hull_meV_per_atom": 104, "magnetic_order": "none"}, "notes_on_the_results": {"notes": ["Every transition is moved up by 0.87 eV, which makes the least direct gap 2.24 eV, as in HSE06. That is also its band gap, to within 0.02 eV.", "The transition across r²SCAN's least direct gap, at Γ, is forbidden or nearly so: its Kane energy 2|p|²/m is under 0.01 eV. The first transition at that point whose mean Kane energy is 1 eV or more lies 0.35 eV higher.", "Direct absorption that is under 1 per μm, but can still matter in a thick piece, begins at the least direct gap of 2.24 eV.", "The polarisations' onsets lie close together: their spread, from where one reaches 1 per μm to where all do, is 0.03 eV.", "Up to 9 eV, the mean ε₂, smoothed by 0.1 eV, has peaks of 1.9 at 5.1 eV and 2.0 at 6.3 eV.", "The mean index rises by 0.1061 from 656 to 486 nm, for an Abbe number of 9.9, which doesn't count, since the crystal absorbs at or near those wavelengths.", "Sunlight (AM1.5G) offers 10.2 mA/cm² above the band gap of 2.23 eV, of which a film 500 nm thick on a mirror, with no reflection at its front, absorbs 5.5. With only the radiative loss of a perfect absorber with that gap, a film's efficiency would be 9.6%."]}, "run_times": {"this_property": ["HSE06 single point with band energies (14 atoms, 4×4×4 k-mesh, bands at 1 k-point): 25 s on 16 vCPUs (AMD EPYC).", "r²SCAN single point with independent-particle optics (14 atoms, 108 k-points, 114 bands, k·p interpolation between the k-points): 54 s on 4 vCPUs (AMD EPYC).", "r²SCAN single point with independent-particle optics (14 atoms, 108 k-points, 1 k-point for the optics, 29 empty bands): 16 s on 4 vCPUs (AMD EPYC).", "Together these used 11 vCPU-minutes."]}}